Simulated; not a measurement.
{"property": "hyperfine couplings of a paramagnetic defect, as ESR and ENDOR would see them", "host": "hexagonal La₂O₃", "formula": "La2O3", "defect": "Al on a site of La next to a vacancy of O", "symbol": "Al_La–v_O", "charge": -1, "spin_S": "1/2", "lies_on": "site 2 of O's 2 kinds (4 La at a mean 2.39 Å in the crystal)", "method": "Every coupling is calculated by DFT, and not measured, in the plane-wave PAW program VASP 6.6.1 (a patched build), with the tensors as in Szász, Hornos, Marsman and Gali (Phys. Rev. B 88, 075202). Each is under its method's name: the screened hybrid HSE06; DD-PBE0, an unscreened hybrid with a share of 1/ε∞ = 0.225 of exact exchange (with ε∞ from r²SCAN in our DFT code); the meta-GGA r²SCAN; or the GGA PBEsol. With less exact exchange a trapped carrier tends to spread further. The cell has 120 sites, on r²SCAN's lattice from our DFT code, with the Γ point alone, a cutoff of 400 eV and the PAW files Al_GW, La_GW and O. The starting structure and the spin came from an earlier search over sites, shapes and spins, in r²SCAN and HSE06 in our DFT code. HSE06 relaxed it at that spin, aiming at forces under 0.05 eV/Å. Each method was then made self-consistent at that one structure and spin, from HSE06's orbitals. The contact term includes VASP's perturbative term for the core's polarisation at O, which VASP finds with a GGA's potential in every method. It leaves out the frozen core's polarisation at Al and La. No quadrupole coupling is given for La, as the field gradient there depends too much on the PAW file or on spin–orbit coupling. The calculation is scalar-relativistic, with no spin–orbit coupling, and so has no g shift and no orbital term. It has no vibrations either. Nuclear spins, moments and abundances are from EasySpin's table, after Stone (IAEA INDC(NDS)-0658 and 0650).", "lab_check": "Couplings of a host's own d metal, or of a guest like it, with spin in its d shell are hardly checked, and may be as poor as those of other transition metals. For transition-metal guests' own nuclei, the method missed its check against 28 measured couplings: HSE06's median error in a coupling's size was 39%, with 8 within 30%. DD-PBE0's was 39%, r²SCAN's 51% and PBEsol's 48%. Even the 16 d³ and d⁵ ions of V to Fe, which have little orbital moment, were all too small in size in HSE06, by 30 to 57%. The 5 d⁷ and d⁸ ions of Co, Ni and Cu, whose orbital term is left out, were all too large, by 15 to 216%. For nuclei other than transition-metal guests' own, the method passed its check against 73 measured couplings of 45 centres: HSE06's median error in a coupling's size was 7%, with 65 within 30%. DD-PBE0's was 7%, r²SCAN's 10% and PBEsol's 19%. HSE06's median error in 16 measured quadrupole couplings' sizes was 8%, and 58 of 71 centres had the point group of their source's model. Signs weren't checked, and many of the measured values were read from abstracts or from others' tables. Another 8 measured centres have no finished calculation.", "known_error": "In tests in HSE06 on a few centres, the largest coupling of the atom with the most spin changed by up to 7% in a cell twice as large (5 centres, in SiC, AlN, Si₃N₄ and HfO₂), by up to 3% with a higher cutoff and finer grids (9 centres), and by under 1% when relaxed further (10). In the first two of those tests, weaker couplings changed by up to 11% and 6%. All of those were at the Γ point. For five more centres in smaller cells of InGaZnO₄, In₂O₃ and ZnO, three of them at a mean-value point, the higher cutoff and finer grids changed none by over 4%. In narrower gaps the spin reaches further, and the errors are larger: for Se⁺ in Si, in PBEsol, 512 sites on a mesh changed the nearest Si's coupling by about 20%, and a weaker one by over a factor of two. Each PAW file was tested on a few small radicals or free ions, against all-electron X2C in PySCF in the same functional, with the coupling's operator by our own code. Each isotope below has VASP's error in a for the worst test with s-like spin, and for the worst with pure p or d spin, whose a comes from polarisation alone, where there was such a test. Those errors are percentages of the all-electron HSE06 value, and a positive one lies on the side away from zero. With p or d spin, much of r²SCAN's and PBEsol's difference from HSE06 in a is this error in the core's treatment, so b and the atoms' spins compare the functionals more fairly. The field gradients weren't tested in that way. Quadrupole couplings of B, Zn, Ga, Ge and In may be somewhat off. Searching 61 defects again, with three times the random moves, found a lower state at 7 of their 183 stable charges (4%).", "definitions": "Couplings are for H = S·A·I, with the state's whole spin S, and include the sign of the isotope's magnetic moment. The isotropic part a is the contact term. The axial part b is half of the dipolar principal value of largest size, so an axial tensor has a + 2b along its axis and a − b across it. At g = 2, 28.0 MHz splits a line by 1 mT. Vzz is the electric field gradient's principal value of largest size, and η is |Vxx − Vyy|/|Vzz|. In the methods other than HSE06, b and Vzz are from the principal values whose axes lie nearest to HSE06's. An atom's spin is the net spin, in electrons, of all the space that is nearer to it than to any other atom, so a vacancy's is shared among its neighbours. The parts by angular momentum are those within its PAW sphere, which misses much of a diffuse orbital and can take in some of a neighbour's. Places are in Å from the defect's middle. They and the axes are in the Cartesian frame of the primitive cell below. A small v is a vacancy.", "notes": ["Spin lies in the d shell of La. Except in high-spin d⁵ and octahedral d³, the missing orbital term can change its couplings by up to a factor of three, or even their sign.", "The quadrupole coupling of Al may be somewhat too small, through its PAW file."], "structure_in_HSE06": {"in_words": "One Al lies 0.82 Å from a 7-fold site of La, with 3 O at 1.84 to 1.86 Å. A 4-fold site of O is empty, 2.24 Å from the Al.", "atoms_as_element_x_y_z_spin": ["Al -0.97 -0.55 -0.08 0.00", "O -1.05 -2.39 0.04 0.00", "O -2.60 0.30 0.04 0.00", "O -0.94 -0.53 -1.94 0.00", "La 2.88 -0.60 0.71 0.17", "La 0.92 2.80 0.70 0.17", "La 1.08 0.62 -2.45 0.14", "O 2.90 -0.67 -1.71 0.08", "O 0.88 2.85 -1.74 0.08", "O 2.79 1.60 2.21 0.04", "La -2.97 0.56 -2.46 0.00", "La -1.00 -2.83 -2.48 0.00", "O 1.30 -1.94 2.33 0.00", "O -1.02 2.12 2.31 0.00", "O -3.28 -1.89 2.33 0.00", "La 0.98 0.57 3.70 0.01"]}, "spin_on_all_atoms_by_element": {"HSE06": {"Al": 0.0, "La": 0.61, "O": 0.39}, "DD-PBE0": {"Al": 0.0, "La": 0.61, "O": 0.39}, "r²SCAN": {"Al": 0.0, "La": 0.64, "O": 0.37}, "PBEsol": {"Al": -0.01, "La": 0.64, "O": 0.36}}, "isotopes": {"²⁷Al": {"I": "5/2", "γ/2π_MHz/T": 11.103, "Q_barn": 0.1466, "natural_abundance_percent": 100.0, "tests_on_radicals": {"with s-like spin": {"all_electron_a_in_HSE06_MHz": 640, "VASP's_error_percent": {"HSE06": -1, "r²SCAN": -5, "PBEsol": 0}}, "with pure p spin": {"all_electron_a_in_HSE06_MHz": -118, "VASP's_error_percent": {"HSE06": 4, "r²SCAN": 11, "PBEsol": -4}}, "VASP's_error_in_b_in_HSE06_percent": 0}}, "¹³⁹La": {"I": "7/2", "γ/2π_MHz/T": 6.061, "Q_barn": 0.2, "natural_abundance_percent": 99.91, "tests_on_radicals": {"with pure d spin": "none", "with s-like spin": {"all_electron_a_in_HSE06_MHz": 2920, "VASP's_error_percent": {"HSE06": -8, "r²SCAN": -11, "PBEsol": -17}}, "VASP's_error_in_b_in_HSE06_percent": -2}}, "¹⁷O": {"I": "5/2", "γ/2π_MHz/T": -5.774, "Q_barn": -0.0256, "natural_abundance_percent": 0.038, "tests_on_radicals": {"with s-like spin": {"all_electron_a_in_HSE06_MHz": -275, "VASP's_error_percent": {"HSE06": 3, "r²SCAN": 15, "PBEsol": 6}}, "with pure p spin": {"all_electron_a_in_HSE06_MHz": -58.8, "VASP's_error_percent": {"HSE06": 5, "r²SCAN": 69, "PBEsol": 19}}, "VASP's_error_in_b_in_HSE06_percent": 2}}}, "about_the_shells": "No symmetry was imposed on the runs. The approximate point group has those of the crystal's operations that keep the nearby atoms within 0.07 Å (0.2 Å in a flexible network, if its bonds match), and the main spins and their couplings within 15%, in HSE06 or on a mesh if one was run. Spins and tensors are averaged over it, since the supercell and its k-point often have less symmetry than the defect. Where they split like nuclei by more than that, the group found is too low. A shell is the nuclei of one element that lie about as far from the defect's middle and whose principal values match within about 5% of the largest, by symmetry or by chance. Its values are their mean, and its place, neighbours and axis are those of one of them. Only the defect's own atoms, those with the most spin and the most strongly coupled are given, and none that lies nearly as close to the defect's image in the next cell. The values are for one frozen structure, whose spin can be gathered on fewer atoms than ESR finds. A real centre that hops or tunnels between like distortions shows their average, and one on another of the host's sites may differ.", "approximate_point_group": "Cs", "shells": [{"nucleus": "²⁷Al", "count": 1, "role": "the defect's own", "place_Å": "-0.97 -0.55 -0.08", "from_the_nearest_atom_with_the_most_spin_Å": 3.93, "neighbours": "3 O at 1.84 to 1.86 Å", "spin_on_each_atom": {"HSE06": 0.002, "DD-PBE0": 0.003, "r²SCAN": -0.002, "PBEsol": -0.005}, "isotropic_a_MHz": {"HSE06": 4.64, "DD-PBE0": 4.5, "r²SCAN": 0.07, "PBEsol": -15.2}, "axial_b_MHz": {"HSE06": 0.75, "DD-PBE0": 0.73, "r²SCAN": 0.63, "PBEsol": 0.37}, "principal_values_in_HSE06_MHz": [6.14, 4.27, 3.51], "axis_of_b_in_HSE06": "0.26 0.15 0.95", "quadrupole_coupling_eQVzz/h_MHz": {"HSE06": 8.37, "DD-PBE0": 8.32, "r²SCAN": 8.19, "PBEsol": 7.52}, "η_in_HSE06": 0.68}, {"nucleus": "¹³⁹La", "count": 1, "place_Å": "1.08 0.62 -2.45", "from_the_nearest_atom_with_the_most_spin_Å": 3.83, "neighbours": "6 O at 2.35 to 2.86 Å", "spin_on_each_atom": {"HSE06": 0.139, "DD-PBE0": 0.137, "r²SCAN": 0.137, "PBEsol": 0.129}, "spin_in_its_sphere_in_HSE06": {"s": 0.003, "p": 0.005, "d": 0.051, "f": 0.007}, "isotropic_a_MHz": {"HSE06": 127, "DD-PBE0": 125, "r²SCAN": 133, "PBEsol": 127}, "axial_b_MHz": {"HSE06": 5.81, "DD-PBE0": 6.16, "r²SCAN": 5.53, "PBEsol": 6.46}, "principal_values_in_HSE06_MHz": [139, 126, 117], "axis_of_b_in_HSE06": "0.50 0.29 0.81"}, {"nucleus": "¹³⁹La", "count": 2, "role": "the one with the most spin in HSE06", "place_Å": "2.88 -0.60 0.71", "neighbours": "6 O at 2.38 to 2.84 Å", "spin_on_each_atom": {"HSE06": 0.169, "DD-PBE0": 0.168, "r²SCAN": 0.172, "PBEsol": 0.157}, "spin_in_its_sphere_in_HSE06": {"s": 0.002, "p": 0.007, "d": 0.056, "f": 0.011}, "isotropic_a_MHz": {"HSE06": 72.6, "DD-PBE0": 70.7, "r²SCAN": 90.8, "PBEsol": 72.4}, "axial_b_MHz": {"HSE06": 14.0, "DD-PBE0": 14.2, "r²SCAN": 13.6, "PBEsol": 13.3}, "principal_values_in_HSE06_MHz": [101, 60.2, 57.1], "axis_of_b_in_HSE06": "-0.30 0.85 -0.44"}, {"nucleus": "¹³⁹La", "count": 2, "place_Å": "2.95 -2.90 -2.37", "from_the_nearest_atom_with_the_most_spin_Å": 3.85, "neighbours": "7 O at 2.33 to 2.73 Å", "spin_on_each_atom": {"HSE06": 0.005, "DD-PBE0": 0.005, "r²SCAN": 0.007, "PBEsol": 0.008}, "spin_in_its_sphere_in_HSE06": {"d": 0.003, "f": 0.002}, "isotropic_a_MHz": {"HSE06": 15.9, "DD-PBE0": 16.1, "r²SCAN": 15.2, "PBEsol": 16.1}, "axial_b_MHz": {"HSE06": -0.37, "DD-PBE0": -0.37, "r²SCAN": -0.38, "PBEsol": -0.35}, "principal_values_in_HSE06_MHz": [16.4, 16.3, 15.2], "axis_of_b_in_HSE06": "0.08 -0.32 0.94"}, {"nucleus": "¹³⁹La", "count": 1, "place_Å": "4.85 2.78 0.70", "from_the_nearest_atom_with_the_most_spin_Å": 3.91, "neighbours": "7 O at 2.37 to 2.81 Å", "spin_on_each_atom": {"HSE06": 0.038, "DD-PBE0": 0.038, "r²SCAN": 0.039, "PBEsol": 0.045}, "spin_in_its_sphere_in_HSE06": {"p": 0.001, "d": 0.015, "f": 0.005}, "isotropic_a_MHz": {"HSE06": -7.77, "DD-PBE0": -7.85, "r²SCAN": -8.52, "PBEsol": -2.76}, "axial_b_MHz": {"HSE06": 2.53, "DD-PBE0": 2.65, "r²SCAN": 2.55, "PBEsol": 3.05}, "principal_values_in_HSE06_MHz": [-10.9, -9.73, -2.71], "axis_of_b_in_HSE06": "0.78 0.45 0.43"}, {"nucleus": "¹⁷O", "count": 2, "place_Å": "2.90 -0.67 -1.71", "from_the_nearest_atom_with_the_most_spin_Å": 2.43, "neighbours": "4 La at 2.33 to 2.43 Å", "spin_on_each_atom": {"HSE06": 0.078, "DD-PBE0": 0.078, "r²SCAN": 0.073, "PBEsol": 0.068}, "spin_in_its_sphere_in_HSE06": {"p": 0.015}, "isotropic_a_MHz": {"HSE06": -2.37, "DD-PBE0": -2.25, "r²SCAN": -4.44, "PBEsol": -0.26}, "core's_part_of_a_in_HSE06_MHz": 2.69, "axial_b_MHz": {"HSE06": -3.91, "DD-PBE0": -3.92, "r²SCAN": -3.9, "PBEsol": -3.04}, "principal_values_in_HSE06_MHz": [-10.2, 1.69, 1.38], "axis_of_b_in_HSE06": "-0.02 0.92 0.38", "quadrupole_coupling_eQVzz/h_MHz": {"HSE06": 1.02, "DD-PBE0": 1.02, "r²SCAN": 0.95, "PBEsol": 0.9}, "η_in_HSE06": 0.71}, {"nucleus": "¹³⁹La", "count": 2, "place_Å": "4.86 0.53 -2.31", "from_the_nearest_atom_with_the_most_spin_Å": 3.79, "neighbours": "7 O at 2.36 to 2.83 Å", "spin_on_each_atom": {"HSE06": 0.026, "DD-PBE0": 0.027, "r²SCAN": 0.028, "PBEsol": 0.034}, "spin_in_its_sphere_in_HSE06": {"p": 0.001, "d": 0.009, "f": 0.004}, "isotropic_a_MHz": {"HSE06": -6.8, "DD-PBE0": -6.82, "r²SCAN": -8.28, "PBEsol": -2.19}, "axial_b_MHz": {"HSE06": 1.42, "DD-PBE0": 1.51, "r²SCAN": 1.48, "PBEsol": 1.95}, "principal_values_in_HSE06_MHz": [-8.62, -7.82, -3.95], "axis_of_b_in_HSE06": "0.83 -0.42 -0.37"}, {"nucleus": "¹³⁹La", "count": 2, "place_Å": "2.93 6.27 0.74", "from_the_nearest_atom_with_the_most_spin_Å": 4.01, "neighbours": "7 O at 2.36 to 2.77 Å", "spin_on_each_atom": {"HSE06": 0.003, "DD-PBE0": 0.003, "r²SCAN": 0.003, "PBEsol": 0.004}, "spin_in_its_sphere_in_HSE06": {"d": 0.001, "f": 0.001}, "isotropic_a_MHz": {"HSE06": 7.55, "DD-PBE0": 7.74, "r²SCAN": 7.32, "PBEsol": 8.29}, "axial_b_MHz": {"HSE06": 0.25, "DD-PBE0": 0.25, "r²SCAN": 0.24, "PBEsol": 0.26}, "principal_values_in_HSE06_MHz": [8.05, 7.48, 7.14], "axis_of_b_in_HSE06": "0.82 0.57 0.02"}], "agreement_between_methods": {"about": "Each is against HSE06. The overlap is 1 − Σ|s − s′|/Σ(|s| + |s′|) over all atoms, and is 1 where their spins are the same. The counts and the mean are over the shells above that have a principal value of 5 MHz or more in HSE06, and the mean is of the changes' sizes, in the principal value whose axis lies nearest to that of HSE06's largest. DD-PBE0 has nearly HSE06's share of exact exchange in this host, so their agreement is little test.", "DD-PBE0": {"overlap_of_the_atoms'_spins": 1.0, "shells_with_the_same_sign_of_a": "8 of 8", "same_strongest_shell": true, "mean_change_in_the_largest_principal_value_percent": 2}, "r²SCAN": {"overlap_of_the_atoms'_spins": 0.97, "shells_with_the_same_sign_of_a": "8 of 8", "same_strongest_shell": true, "mean_change_in_the_largest_principal_value_percent": 20}, "PBEsol": {"overlap_of_the_atoms'_spins": 0.92, "shells_with_the_same_sign_of_a": "7 of 8", "same_strongest_shell": true, "mean_change_in_the_largest_principal_value_percent": 58}}, "host_crystal": {"space_group": "P-3m1", "primitive_cell_Å": ["3.9352 0.0000 0.0000", "-1.9676 3.4080 0.0000", "0.0000 0.0000 6.1270"], "supercell_matrix": [[2, 4, 0], [2, -2, 0], [-1, -2, -2]], "nearest_image_Å": 13.6}, "run_times": ["a rough start in PBEsol or PBEsol+U, an HSE06 relaxation, and the couplings in HSE06 and then in the three other methods, in VASP (119 atoms): 11,577 s on 16 vCPUs (Intel Xeon)."]}